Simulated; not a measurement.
{"film": "amorphous GeSe₂", "guest": "In", "charge": "+1", "method": "Plane-wave PAW DFT in our DFT code, at Γ, in fixed periodic cells with one added atom of the guest. Many starts were proposed by a learned potential, and r²SCAN found every structure here, with a cutoff of 330 eV, coarse grids and a held total spin. Energies are single points at those structures, with a free spin and the program's search for lower electronic states, in r²SCAN, r²SCAN+rVV10 and PBEsol at 570 eV, and in HSE06 and DD-PBE0 at 510 eV. (The cutoffs are smooth, and the program's warnings quote their upper ends, 10% higher.) Another method may prefer another site, spin or path than r²SCAN's. DD-PBE0 is PBE0 with 1/ε∞ of exact exchange, here 0.18. A full shell with a wide gap was tested for a magnetic state only in r²SCAN. There is no spin–orbit coupling, and no thermal or zero-point term. A cell's highest filled and lowest empty Kohn–Sham levels are given where they lie at the guest, shifted for its images, which can put them outside the gap.", "cells": "The film is modelled by 6 periodic cells, with no surface, which were chosen from 10 for a low energy and a wide gap. First a learned NEP potential quenched them from the melt at a median rate of about 0.5 K/ps under 0.3 GPa, and the learned PET-MAD-S 1.6 annealed those. r²SCAN, in an earlier build of our DFT code, then aged each by keeping whichever of over 100 local disturbances lowered it, and r²SCAN+rVV10 relaxed it to zero stress. This record uses 3 of them. ", "check_against_measurements": "This film and charge haven't been checked. In the method's main check, which it missed, singly charged ions' barriers in SiO₂ and As₂Se₃ were about a quarter too low. Six looser comparisons were from 56% too low to 31% too high, and four disputed or doubtful measurements were missed by factors of 2 to 9.", "known_errors": "Cells' barriers scatter by a median 21% of their mean. A missed chain leaves a barrier too high, and a missed site too low. Searched twice as hard from another seed, 11 barriers under 2.8 eV moved by a mean of 7% (37% at worst). Higher ones are usually too high: 11 moved by a mean of 12% (39% at worst), mostly downwards. The RPA, at r²SCAN's structures, differed from 113 full shells' barriers by a mean of 4%, and VASP's r²SCAN from 14 barriers by 1%. In cells four times as large, 9 barriers at charge +1 moved by a mean of 1.4%, and 3 other saddles weren't found again. Real films have rarer and deeper traps, and other defects, than a few small cells do.", "film_alone": {"atoms_in_a_cell": {"Ge": 34, "Se": 68}, "density_g_per_cm3": 4.15, "r²SCAN_permittivity_at_Γ_as_a_median_of_three_cells": {"static": 7.86, "optical": 5.7}, "flaws_summed_over_these_cells": {"Ge with 2 bonds": 5, "Ge with 3 bonds": 3, "Se with 3 bonds": 4, "Se with 1 bonds": 1}}, "definitions": "A cell's barrier is the highest top on the lowest chain of hops found that takes the guest from its lowest site to a site at least 10 Å away, and counts from the lowest site. The search, in r²SCAN, pulled the guest from the low sites in many directions, ran elastic bands between some of them, converged the saddles that mattered, and relaxed to both sides of each. The other methods were run only at the first site and r²SCAN's one or two highest tops, so they can miss their own highest. It's that atom's own barrier, with no field and no other defect. The charge is the whole cell's, and the barrier has no correction for its images. The film's strain energy is that of its atoms as they stand, with the guest taken away, over the untouched film. Its lasting change compares the last site with the first, each emptied and relaxed. Two of the film's atoms count as bonded up to 0.33 Å over their covalent radii's sum, unless both are Si, Ge, B or P and they share two or more N, O or C neighbours. A bond is listed as broken or made only if their distance also changes by over 0.5 Å, and a metal's contacts with metals, Si or Ge aren't listed.", "this_charge's_mean_energy_over_the_stablest_at_mid-gap_eV": {"r²SCAN": 0.0, "HSE06": 0.0}, "mean_barrier_eV": {"r²SCAN": 1.52, "r²SCAN+rVV10": 1.52, "PBEsol": 1.36, "HSE06": 1.63, "DD-PBE0": 1.57}, "methods_spread_percent_of_r²SCAN's": 18, "methods_agree_on_the_cells'_order": true, "rates": {"about": "log₁₀ of the rate a second of such a move, from each method's mean barrier, with an assumed prefactor of 10¹³ a second, no field, and the film and the charge unchanged. An error of 0.2 eV is 1.5 powers of ten at 400 °C.", "100 °C": {"r²SCAN": -7.5, "r²SCAN+rVV10": -7.5, "PBEsol": -5.4, "HSE06": -9.0, "DD-PBE0": -8.2, "r²SCAN's_slowest_and_fastest_cells": [-11.4, -4.7]}, "400 °C": {"r²SCAN": 1.6, "r²SCAN+rVV10": 1.6, "PBEsol": 2.8, "HSE06": 0.8, "DD-PBE0": 1.2, "r²SCAN's_slowest_and_fastest_cells": [-0.5, 3.2]}}, "by_cell": {"cell 1": {"search": "5 paths that a learned potential proposed, 166 pulls (31 of them drawing together atoms of the film that had lost a bond) and 9 bands met 99 sites and 18 converged saddles, in 10,021 force calls, of which the last 4,066 gained little or nothing.", "barrier_eV": {"r²SCAN": 1.44, "r²SCAN+rVV10": 1.44, "PBEsol": 1.31, "HSE06": 1.49, "DD-PBE0": 1.48}, "r²SCAN": {"lowest_site": {"film's_bonds_changed": {"broken": {"Se–Se": 1}}, "neighbours_Å": "Se 2.52, Se 2.54, Se 2.70, Se 2.79", "guest's_Bader_charge_e": 1.13, "cell's_moment_μB": 0, "film's_strain_energy_eV": 2.42, "atoms_within_3.6_Å_of_the_guest_xyz": "Se -2.12 -1.35 0.01; Se 0.53 1.41 -2.04; Se 0.42 1.76 2.00; Se 2.46 -1.14 0.66; Ge 2.11 0.20 2.68; Ge 0.92 -0.44 -3.43"}, "highest_top": {"distance_from_the_lowest_site_Å": 3.5, "film's_bonds_changed_since_then": "none", "neighbours_Å": "Se 2.52, Se 2.60, Ge 2.65, Se 3.07", "guest's_Bader_charge_e": 1.01, "cell's_moment_μB": 0, "film's_strain_energy_eV": 2.71, "atoms_within_3.6_Å_of_the_guest_xyz": "Se 0.49 -0.27 -2.46; Se -0.56 1.87 1.72; Ge 0.80 -2.43 0.67; Se -3.06 -0.23 0.15; Se 2.64 2.24 -0.29; Ge -0.88 1.52 -3.10"}, "hops": [{"top_eV": 1.44, "neighbours_at_the_top_Å": "Se 2.52, Se 2.60, Ge 2.65, Se 3.07", "next_site_eV": 0.91, "neighbours_there_Å": "Ge 2.74, Se 2.85, Se 2.93, Se 3.02", "guest_moves_Å": 2.4, "film's_largest_move_Å": 1.1, "lesser_sites_passed": 5}, {"top_eV": 1.26, "neighbours_at_the_top_Å": "Ge 2.72, Se 2.90, Se 3.01, Se 3.06", "next_site_eV": 1.0, "neighbours_there_Å": "Ge 2.71, Se 2.78, Se 3.02, Se 3.04, Se 3.11", "guest_moves_Å": 2.4, "film's_largest_move_Å": 1.8}, {"top_eV": 1.41, "neighbours_at_the_top_Å": "Ge 2.73, Se 2.79, Se 2.83, Se 3.19", "next_site_eV": 0.71, "neighbours_there_Å": "Se 3.04, Se 3.10, Se 3.12, Se 3.20", "guest_moves_Å": 5.5, "film's_largest_move_Å": 2.0, "lesser_sites_passed": 1}, {"top_eV": 1.03, "neighbours_at_the_top_Å": "Se 2.94, Se 3.05, Se 3.15", "next_site_eV": 0.55, "neighbours_there_Å": "Se 3.08, Se 3.10, Se 3.16", "guest_moves_Å": 7.2, "film's_largest_move_Å": 0.5}], "film's_bonds_changed_at_the_end": {"made": {"Se–Se": 1}}, "lasting_change_in_the_film_eV": 0.0}}, "cell 2": {"search": "101 pulls and 17 bands met 45 sites and 8 converged saddles, in 5,674 force calls, of which the last 3,903 gained little or nothing.", "barrier_eV": {"r²SCAN": 1.31, "r²SCAN+rVV10": 1.31, "PBEsol": 1.06, "HSE06": 1.41, "DD-PBE0": 1.34}, "r²SCAN": {"lowest_site": {"film's_bonds_changed": {"broken": {"Ge–Se": 1}}, "neighbours_Å": "Se 2.54, Ge 2.64, Se 2.65, Se 2.75", "guest's_Bader_charge_e": 1.0, "cell's_moment_μB": 0, "film's_strain_energy_eV": 2.63, "atoms_within_3.6_Å_of_the_guest_xyz": "Se 1.93 -1.03 -1.28; Ge -1.89 -0.08 -1.85; Se -0.57 -0.74 2.49; Se -0.11 2.64 0.75; Se 3.14 0.14 1.57"}, "highest_top": {"distance_from_the_lowest_site_Å": 2.2, "film's_bonds_changed_since_then": "none", "neighbours_Å": "Se 2.73, Ge 2.77, Se 2.82, Se 2.87, Se 3.17", "guest's_Bader_charge_e": 0.81, "cell's_moment_μB": 0, "highest_filled_level": {"share_on_the_guest": 0.16}, "lowest_empty_level": {"share_on_the_guest": 0.12}, "film's_strain_energy_eV": 1.08, "atoms_within_3.6_Å_of_the_guest_xyz": "Se -0.45 1.39 2.31; Ge -1.95 -1.82 -0.77; Se 0.40 -2.76 0.38; Se 2.04 0.86 -1.82; Se -3.14 0.21 -0.38"}, "hops": [{"top_eV": 1.31, "neighbours_at_the_top_Å": "Se 2.73, Ge 2.77, Se 2.82, Se 2.87, Se 3.17", "next_site_eV": 0.46, "neighbours_there_Å": "Se 3.02, Se 3.03, Se 3.04", "guest_moves_Å": 2.4, "film's_largest_move_Å": 2.0}, {"top_eV": 0.69, "neighbours_at_the_top_Å": "Se 2.92, Se 3.13, Se 3.21", "next_site_eV": 0.31, "neighbours_there_Å": "none (the nearest is Se at 3.28)", "guest_moves_Å": 6.0, "film's_largest_move_Å": 0.8, "lesser_sites_passed": 1}, {"top_eV": 1.01, "neighbours_at_the_top_Å": "Se 3.04, Se 3.13", "next_site_eV": 1.01, "neighbours_there_Å": "Se 3.09, Se 3.10, Se 3.18, Se 3.20", "guest_moves_Å": 4.5, "film's_largest_move_Å": 1.0}], "film's_bonds_changed_at_the_end": {"made": {"Ge–Se": 1}}, "lasting_change_in_the_film_eV": 0.0}}, "cell 3": {"search": "108 pulls and 14 bands met 54 sites and 4 converged saddles, in 5,146 force calls, of which the last 4,038 gained little or nothing.", "barrier_eV": {"r²SCAN": 1.81, "r²SCAN+rVV10": 1.8, "PBEsol": 1.71, "HSE06": 1.98, "DD-PBE0": 1.89}, "r²SCAN": {"lowest_site": {"film's_bonds_changed": {"broken": {"Se–Se": 1}}, "neighbours_Å": "Se 2.56, Se 2.58, Se 2.58, Se 2.86", "guest's_Bader_charge_e": 1.17, "cell's_moment_μB": 0, "film's_strain_energy_eV": 2.16, "atoms_within_3.6_Å_of_the_guest_xyz": "Se 2.03 1.46 -0.54; Se -1.90 -0.70 -1.60; Se -1.01 -0.05 2.37; Se 1.42 -2.37 -0.76; Se -1.53 2.91 -0.22; Ge -0.73 -2.69 -1.82; Ge -1.66 2.15 2.06; Ge 3.29 0.62 1.22"}, "highest_top": {"distance_from_the_lowest_site_Å": 1.9, "film's_bonds_changed_since_then": "none", "neighbours_Å": "Se 2.57, Se 2.58, Se 2.71", "guest's_Bader_charge_e": 0.88, "cell's_moment_μB": 0.0, "guest's_Hirshfeld_moment_μB": 0.32, "highest_filled_level": {"share_on_the_guest": 0.31}, "film's_strain_energy_eV": 1.71, "atoms_within_3.6_Å_of_the_guest_xyz": "Se -1.70 -1.75 0.81; Se 2.50 0.26 0.58; Se -1.49 1.81 1.37"}, "hops": [{"top_eV": 1.81, "neighbours_at_the_top_Å": "Se 2.57, Se 2.58, Se 2.71", "next_site_eV": 1.11, "neighbours_there_Å": "Se 2.85, Se 3.13", "guest_moves_Å": 2.6, "film's_largest_move_Å": 1.1}, {"top_eV": 1.58, "neighbours_at_the_top_Å": "Se 3.17, Se 3.22", "next_site_eV": 1.43, "neighbours_there_Å": "none (the nearest is Se at 3.26)", "guest_moves_Å": 5.9, "film's_largest_move_Å": 0.6, "lesser_sites_passed": 1}, {"top_eV": 1.66, "neighbours_at_the_top_Å": "none (the nearest is Se at 3.26)", "next_site_eV": 1.47, "neighbours_there_Å": "Se 3.17, Se 3.21", "guest_moves_Å": 5.1, "film's_largest_move_Å": 0.5, "lesser_sites_passed": 1}], "film's_bonds_changed_at_the_end": {"made": {"Se–Se": 1}}, "lasting_change_in_the_film_eV": 0.0}}}, "doubts": ["Some of these results are doubtful; see the notes after them."], "notes_on_the_results": {"doubts": ["At the lowest site in cell 1, the guest binds to or undoes a flaw of the cell's own (Ge with 2 bonds), which may hold some of the charge, and may be rarer in a real film.", "At the highest top in cell 3, the state in r²SCAN, r²SCAN+rVV10, HSE06 and DD-PBE0 has opposite spins on different atoms, but the structure was found without spin.", "At the lowest site in cell 3, the guest binds to or undoes a flaw of the cell's own (Se with 1 bonds), which may hold some of the charge, and may be rarer in a real film."]}, "run_times": ["further relaxations at one charge, in r²SCAN at the searches' cutoff, in our DFT code, 3 runs (103 atoms): 100 to 105 s each on one H100.", "a stretch of the search for hops, in r²SCAN at the searches' cutoff, in our DFT code, 4 runs (103 atoms): 411 to 838 s each on one H100.", "searches for saddles and their ends with a learned potential, and not DFT, 2 runs (103 atoms): 204 to 380 s each on one shared H100.", "saddles from proposed paths, in r²SCAN at the searches' cutoff, in our DFT code (103 atoms): 127 s on one H100.", "bands that could complete a lower chain, in r²SCAN at the searches' cutoff, in our DFT code, 2 runs (103 atoms): 64 to 75 s each on one H100.", "single points in r²SCAN, with the search for lower states, in our DFT code, 8 runs (102 to 103 atoms): 398 to 2,346 s each on 8 vCPUs (AMD EPYC 9755).", "single points in r²SCAN, then r²SCAN+rVV10, then PBEsol, with the search for lower states, in our DFT code, 8 runs (103 atoms): 288 to 1,932 s each on 8 vCPUs (AMD EPYC 9755).", "single points in HSE06, then DD-PBE0, with the search for lower states, in our DFT code, 8 runs (103 atoms): 22 to 89 s each on one H100.", "relaxations of the film with the guest taken out, in r²SCAN at the searches' cutoff, in our DFT code, 3 runs (102 atoms): 614 to 848 s each on 4 vCPUs (AMD EPYC 9755)."]}